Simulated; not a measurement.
{"series": "Defects on Ga's site in ordered InGaZnO4, at a charge of −2, as scatterers of heat", "what_changes": "the guest", "about": "These values are gathered from the members' own records, and the series may have further members that aren't given here. A pair of members is compared in the methods that have both. The methods disagree on it if two put it in opposite orders, each by more than any stated margin, and it's otherwise too close to tell if one is within that margin. Signs are counted likewise. A percentage is null where the mean size is within the margin. Agreement between methods doesn't show that they're right.", "quantities": [{"quantity": "the thermal resistivity that 1e20 defects per cm³ add at 300 K, in m K/kW", "methods_and_checks": ["Each value is from VASP's force constants in that method, our T-matrix for one defect, and phono3py's Boltzmann equation, with our own sum over the three lowest branches. HSE06 and PBEsol take part of their force constants from r²SCAN, so the three aren't independent. Scattering by free carriers is left out, and for dopants that give them the measured added resistivity is typically four times r²SCAN's. For other impurities r²SCAN's is typically off by a factor of 1.6, either way. Both missed our pass mark of 1.5. Defects nearly always lower the conductivity, so the tally of signs says little here."], "members": [{"member": "Li", "r²SCAN": 6.87, "HSE06": 6.69, "PBEsol": 6.73}, {"member": "Na", "r²SCAN": 6.66, "HSE06": 6.06, "PBEsol": 7.4}], "agreement": {"all methods": {"on_each_member's_sign": {"agree": 2, "disagree": 0}, "on_each_pair's_order": {"agree": 0, "disagree": 1}}, "HSE06 against r²SCAN": {"on_each_member's_sign": {"agree": 2, "disagree": 0}, "on_each_pair's_order": {"agree": 1, "disagree": 0}, "mean_difference": -0.39, "mean_absolute_difference_as_percent_of_the_mean_size": 5.8, "mean_absolute_difference_in_changes_between_members_as_percent_of_their_mean_size": 200.0}, "PBEsol against r²SCAN": {"on_each_member's_sign": {"agree": 2, "disagree": 0}, "on_each_pair's_order": {"agree": 0, "disagree": 1}, "mean_difference": 0.3, "mean_absolute_difference_as_percent_of_the_mean_size": 6.5, "mean_absolute_difference_in_changes_between_members_as_percent_of_their_mean_size": 419.0}}}, {"quantity": "the fall in the conductivity, as a mean over directions, at 300 K with 1e20 defects per cm³, in per cent", "methods_and_checks": ["Each value is from VASP's force constants in that method, our T-matrix for one defect, and phono3py's Boltzmann equation, with our own sum over the three lowest branches. HSE06 and PBEsol take part of their force constants from r²SCAN, so the three aren't independent. Scattering by free carriers is left out, and for dopants that give them the measured added resistivity is typically four times r²SCAN's. For other impurities r²SCAN's is typically off by a factor of 1.6, either way. Both missed our pass mark of 1.5. Defects nearly always lower the conductivity, so the tally of signs says little here."], "members": [{"member": "Li", "r²SCAN": 14.5, "HSE06": 14.6, "PBEsol": 13.6}, {"member": "Na", "r²SCAN": 14.1, "HSE06": 13.4, "PBEsol": 14.7}], "agreement": {"margin": 1.0, "all methods": {"on_each_member's_sign": {"agree": 2, "disagree": 0}, "on_each_pair's_order": {"agree": 0, "disagree": 1}}, "HSE06 against r²SCAN": {"on_each_member's_sign": {"agree": 2, "disagree": 0}, "on_each_pair's_order": {"agree": 0, "disagree": 0, "too_close_to_tell": 1}, "mean_difference": -0.3, "mean_absolute_difference_as_percent_of_the_mean_size": 2.8, "mean_absolute_difference_in_changes_between_members_as_percent_of_their_mean_size": null}, "PBEsol against r²SCAN": {"on_each_member's_sign": {"agree": 2, "disagree": 0}, "on_each_pair's_order": {"agree": 0, "disagree": 0, "too_close_to_tell": 1}, "mean_difference": -0.15, "mean_absolute_difference_as_percent_of_the_mean_size": 5.2, "mean_absolute_difference_in_changes_between_members_as_percent_of_their_mean_size": null}}}, {"quantity": "the guest's mean stiffness against being moved alone, as a change in per cent from that of the atom that it replaces", "methods_and_checks": ["Each value is from VASP's force constants in that method, our T-matrix for one defect, and phono3py's Boltzmann equation, with our own sum over the three lowest branches. HSE06 and PBEsol take part of their force constants from r²SCAN, so the three aren't independent. Scattering by free carriers is left out, and for dopants that give them the measured added resistivity is typically four times r²SCAN's. For other impurities r²SCAN's is typically off by a factor of 1.6, either way. Both missed our pass mark of 1.5."], "members": [{"member": "Li", "r²SCAN": -79.0, "HSE06": -80.0, "PBEsol": -79.0}, {"member": "Na", "r²SCAN": -59.0, "HSE06": -60.0, "PBEsol": -59.0}], "agreement": {"margin": 2.0, "all methods": {"on_each_member's_sign": {"agree": 2, "disagree": 0}, "on_each_pair's_order": {"agree": 1, "disagree": 0}}, "HSE06 against r²SCAN": {"on_each_member's_sign": {"agree": 2, "disagree": 0}, "on_each_pair's_order": {"agree": 1, "disagree": 0}, "mean_difference": -1.0, "mean_absolute_difference_as_percent_of_the_mean_size": 1.4, "mean_absolute_difference_in_changes_between_members_as_percent_of_their_mean_size": 0.0}, "PBEsol against r²SCAN": {"on_each_member's_sign": {"agree": 2, "disagree": 0}, "on_each_pair's_order": {"agree": 1, "disagree": 0}, "mean_difference": 0.0, "mean_absolute_difference_as_percent_of_the_mean_size": 0.0, "mean_absolute_difference_in_changes_between_members_as_percent_of_their_mean_size": 0.0}}}]}